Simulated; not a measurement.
{"formula": "Mn3Cr(PO4)6", "space_group": "R3", "property": "electric field gradients and quadrupole couplings", "method": {"name": "r²SCAN+U (U = 1.7 eV on Mn and 1 eV on Cr)", "program": "dft", "known_error": "In our tests on 74 crystals, none a known magnet or with a U, 83 quadrupole couplings lay typically 10% from the measured ones, but small ones can be far off, and in four salts with nearly degenerate d orbitals Fe's Mössbauer splittings were mostly 1.6 to 3 times too large."}, "notes": ["The gradients are for atoms at rest. Vzz is the tensor's principal value of largest size. A coupling is the size of eQVzz/h, for the isotope's tabulated quadrupole moment Q (Stone, IAEA, INDC(NDS)-0833, 2021). A site's number counts its element's sites in the structure's order.", "The gradients are those of the magnetic state, whose order, uneven filling of the orbitals or slight distortion can give a site a gradient or an asymmetry that the structure's symmetry forbids. Where it makes a site's atoms differ, the largest is given. An NQR line leaves out the hyperfine field of that order, which would split it.", "The remaining notes are on the crystal's structure and ground state.", "In our tests on oxides, the gap in r²SCAN with a U missed measured ones by 0.5 eV on average, and was about as often too wide as too narrow.", "r²SCAN+U can choose the wrong magnetic order, or give one to a crystal that really has none."], "caution": "The crystal's structure or ground state is in some doubt; see the notes after the results.", "structure": {"cell": {"a": 8.092, "c": 21.354}, "sites": [["Mn", "3a", 0, 0, 0], ["Mn", "3a", 0, 0, 0.2152], ["Mn", "3a", 0, 0, 0.5082], ["Cr", "3a", 0, 0, 0.7213], ["P", "9b", 0.0021, 0.2859, 0.6091], ["P", "9b", 0.0004, 0.7215, 0.1116], ["O", "9b", -0.0175, 0.8114, 0.7704], ["O", "9b", 0.0927, 0.2235, 0.265], ["O", "9b", 0.0858, 0.2179, 0.5573], ["O", "9b", -0.0002, 0.8088, 0.0488], ["O", "9b", 0.1473, 0.4819, 0.3381], ["O", "9b", 0.202, 0.7528, 0.8309], ["O", "9b", 0.1984, 0.7521, 0.1234], ["O", "9b", 0.135, 0.4998, 0.6151]], "relaxed_in": "r²SCAN+U (U = 1.7 eV on Mn and 1 eV on Cr)", "starting_structure": "a calculated one from the Materials Project"}, "values": {"sites": {"Mn1": {"Vzz_1e21_V_per_m2": 0.107, "asymmetry": 0.0, "Vzz_axis": "along c", "isotope": "55Mn", "quadrupole_coupling_size_MHz": 0.856, "highest_NQR_line_MHz": 0.257}, "Mn2": {"Vzz_1e21_V_per_m2": -0.133, "asymmetry": 0.0, "Vzz_axis": "along c", "isotope": "55Mn", "quadrupole_coupling_size_MHz": 1.06, "highest_NQR_line_MHz": 0.319}, "Mn3": {"Vzz_1e21_V_per_m2": 0.068, "asymmetry": 0.0, "Vzz_axis": "along c", "isotope": "55Mn", "quadrupole_coupling_size_MHz": 0.546, "highest_NQR_line_MHz": 0.164}, "Cr": {"Vzz_1e21_V_per_m2": -0.3, "asymmetry": 0.0, "isotope": "53Cr", "quadrupole_coupling_size_MHz": 1.07, "highest_NQR_line_MHz": 0.537}, "P1": {"Vzz_1e21_V_per_m2": 2.57, "asymmetry": 0.11}, "P2": {"Vzz_1e21_V_per_m2": 2.58, "asymmetry": 0.66}, "O1": {"Vzz_1e21_V_per_m2": 9.26, "asymmetry": 0.24, "isotope": "17O", "quadrupole_coupling_size_MHz": 5.73, "highest_NQR_line_MHz": 1.7}, "O2": {"Vzz_1e21_V_per_m2": 11.2, "asymmetry": 0.48, "isotope": "17O", "quadrupole_coupling_size_MHz": 6.93, "highest_NQR_line_MHz": 1.99}, "O3": {"Vzz_1e21_V_per_m2": 10.8, "asymmetry": 0.35, "isotope": "17O", "quadrupole_coupling_size_MHz": 6.7, "highest_NQR_line_MHz": 1.96}, "O4": {"Vzz_1e21_V_per_m2": 11.2, "asymmetry": 0.33, "isotope": "17O", "quadrupole_coupling_size_MHz": 6.95, "highest_NQR_line_MHz": 2.04}, "O5": {"Vzz_1e21_V_per_m2": 10.0, "asymmetry": 0.39, "isotope": "17O", "quadrupole_coupling_size_MHz": 6.2, "highest_NQR_line_MHz": 1.81}, "O6": {"Vzz_1e21_V_per_m2": 11.0, "asymmetry": 0.57, "isotope": "17O", "quadrupole_coupling_size_MHz": 6.81, "highest_NQR_line_MHz": 1.94}, "O7": {"Vzz_1e21_V_per_m2": 11.0, "asymmetry": 0.32, "isotope": "17O", "quadrupole_coupling_size_MHz": 6.82, "highest_NQR_line_MHz": 2.01}, "O8": {"Vzz_1e21_V_per_m2": 11.2, "asymmetry": 0.55, "isotope": "17O", "quadrupole_coupling_size_MHz": 6.92, "highest_NQR_line_MHz": 1.97}}}, "ground_state": {"method": "r²SCAN+U", "program": "dft", "energy_above_hull_meV_per_atom": 69, "magnetic_order": "ferromagnetic", "kind_of_order_is_decided_in_this_method": false}, "notes_on_the_results": {"notes": ["By Löwdin's projections, Mn1's d orbitals hold 4.86 electrons, and dxy + dx²−y² − (dxz + dyz)/2 − dz² is +0.01, with z along the axis of Vzz; Mn2's d orbitals hold 4.86 electrons, and dxy + dx²−y² − (dxz + dyz)/2 − dz² is −0.02, with z along the axis of Vzz; Mn3's d orbitals hold 4.86 electrons, and dxy + dx²−y² − (dxz + dyz)/2 − dz² is −0.01, with z along the axis of Vzz. These counts move charge from anions to cations, so they compare only between sites with like neighbours, and to about 0.03 electron. A positive imbalance makes Vzz more positive, but uneven p orbitals, which aren't counted, often outweigh it.", "The remaining notes are on the crystal's structure and ground state.", "The crystal's relaxation moved far from the starting structure.", "The magnetic order is undecided, since the lowest states are too close to rank with confidence.", "The electrons with a U may settle in several states, and this is the lowest that a search found in this cell."]}, "run_times": {"this_property": ["r²SCAN+U single point with electric field gradients (34 atoms, 128 k-points, spin-polarised): 1.9 min on 16 vCPUs (Intel Xeon).", "r²SCAN+U single point (34 atoms, 128 k-points, spin-polarised): 94 s on 16 vCPUs (Intel Xeon).", "Together these used 55 vCPU-minutes."]}}